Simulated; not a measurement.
{"formula": "Cr3IrN", "space_group": "Pm-3m", "property": "magnetocrystalline anisotropy and orbital moments", "method": {"name": "r²SCAN with spin–orbit coupling, in the projected form, by second variation, summed by tetrahedra, without the spins' canting", "program": "dft", "known_error": "On 20 ferromagnetic metals in our tests, given their measured structures and orders, it had the measured easy direction for 16 and the anisotropy constant within a factor of two for 10, but another order can reverse its sign. r²SCAN has no unique form for spins that can tilt. On 60 random magnets with small cells, in the DFT code but with smearing, older PAW data and coarser k-meshes, the spin–orbit part in its multicollinear form, which we trust less, differed from the projected form's by a median of 21%, and had the other sign for 6."}, "notes": ["The anisotropy field is 2K/M, the magnetic hardness is √(K/μ₀M²), and the bound on the energy product is for a coercivity as large as that field.", "With so heavy an element, second variation can be a third off a self-consistent result.", "The anisotropy is for 0 K, and includes the dipolar energy. We haven't tested the orbital moments against measurements.", "The remaining notes are on the crystal's structure and ground state.", "r²SCAN can give a metal moments that are too large, or that the real one lacks, and can choose the wrong order.", "r²SCAN puts the magnetic metals Cr, Fe and Co too low in energy beside many of their compounds, so this crystal's energy above the hull may be too high."], "caution": "The crystal's structure or ground state is in some doubt; see the notes after the results.", "structure": {"cell": {"a": 3.879}, "sites": [["Cr", "3c", 0, 0.5, 0.5], ["Ir", "1a", 0, 0, 0], ["N", "1b", 0.5, 0.5, 0.5]], "relaxed_in": "r²SCAN", "starting_structure": "a calculated one from the Materials Project"}, "values": {"anisotropy_constant_MJ_per_m3": 4.25, "anisotropy_energy_meV_per_magnetic_atom": 0.52, "easy_axis": "c", "direction_is_clear_of_the_k_point_error": true, "anisotropy_field_T": 34, "magnetic_hardness_parameter": 7.46, "bound_on_the_energy_product_kJ_per_m3": 19, "spin_magnetisation_T": 0.31, "orbital_moments_μB": {"spins along c": {"Cr": 0.024}, "spins along a": {"Cr": 0.027}}}, "ground_state": {"method": "r²SCAN", "program": "dft", "energy_above_hull_meV_per_atom": 94, "magnetic_order": "ferrimagnetic"}, "notes_on_the_results": {"notes": ["In the calculated order, spins are opposed in 2/3 of the Cr–Cr pairs at 2.74 Å and in none at 3.88 Å. The real crystal's pattern can be another.", "Spin–orbit coupling is added to the collinear state by second variation. In r²SCAN the spin moments within atomic spheres are Cr 1.75 and −2.14 μB.", "The easy axis is c. Spins at right angles to it, along a, cost 0.52 meV per magnetic atom more, so K = 4.25 MJ/m³, to within about 0.27 from the k-points and how they are summed. The order has less symmetry than the crystal, and these directions are for one of its domains.", "In meV per magnetic atom, the energy along a less that along c is made of +0.49 from spin–orbit coupling in second variation with smearing, +0.07 from removing the smearing and −0.04 from the dipolar fields between the atoms (without a sample's shape). Half the change in each element's spin–orbit energy is Cr +0.01, Ir +0.51, N +0.00. That splits what two elements cause together equally between them, and would add up to the first part if second order were exact.", "Orbital moments are means over a site's atoms, projected on orthogonalised (Löwdin) atomic orbitals, in second variation, and positive where parallel to the atom's spin.", "The dipolar part is summed over the spin density of the run without spin–orbit coupling. It leaves out each atom's field on itself, taking an atom to be all the points that lie nearest to it.", "In its projected form, r²SCAN sees the spin density only along the direction that is being tested, so a tilt of the spins away from that direction has no exchange field. Symmetry lets the spins cant when they lie along some of these directions. The projected form leaves out the energy of that canting, which can exceed the whole anisotropy, and reverse its sign.", "The finest k-mesh has 18,522 points. The directions' energies are summed on it by tetrahedra, which have no smearing but converge more slowly with the k-mesh. The density, the spin and orbital moments and the elements' shares have a Gaussian smearing of 0.1 eV. The PAW data and the cutoff, of 627 eV, are the defaults of the DFT code.", "The remaining notes are on the crystal's structure and ground state.", "In its magnetic order, a distortion strains the crystal by up to 0.2%, which is averaged out in the structure that is given."]}, "run_times": {"this_property": ["r²SCAN single point (5 atoms, 686 k-points, spin-polarised): 29 s on 4 vCPUs (Intel Xeon).", "NumPy and SciPy, dipolar sum over the spin density: 5 s on 4 vCPUs (Intel Xeon).", "r²SCAN single point with force-theorem magnetic anisotropy, continued from the converged state, 2 runs (5 atoms, 686 k-points, spin-polarised): 3.2 min (5,488-point k-mesh for the non-self-consistent bands) and 5.8 min (18,522-point k-mesh for the non-self-consistent bands) on 4 vCPUs (Intel Xeon).", "Together these used 38 vCPU-minutes."]}}